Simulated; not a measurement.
{"formula": "Sn(IO3)4", "space_group": "P-1", "property": "point defect", "of": {"defect": "Nb on Sn's site"}, "method": {"name": "r²SCAN+rVV10 supercell at one k-point, searched from several starting structures in PBEsol, relaxed in VASP, given its energies by single points in our DFT code, corrected for its size, and set against HSE06's band edges", "program": "VASP 6.6.1 for the supercells' structures, with our DFT code for their energies, our DFT code for the band edges and the permittivity, and pydefect 0.10.1 for the correction", "known_error": "Twenty donors' levels were 0.15 eV from measured ones on average, but the seven deeper than 0.1 eV were 0.4 off and the worst 1.4; formation energies were 0.5 eV off for Schottky and Frenkel pairs, nearly all in halides, and a like calculation of neutral oxygen vacancies was 0.8 eV off. All those tests but the oxygen vacancies' had VASP's energies for the supercells, and not our DFT code's. The cells weren't relaxed again in our DFT code, which would usually change the energies only slightly. A capture's relaxation and emission peak are more sensitive to that."}, "notes": ["Charges from +1 to −3 were calculated, in a supercell of 68 atoms whose images lie 10.3 Å apart. There, at one mean-value k-point, away from Γ, VASP relaxed 24 defect structures with PBEsol, and then, with r²SCAN+rVV10, the best at each charge that the defect held. A relaxation stops, often at its first step in the second functional, once it is predicted to gain under 4 meV more in the first or 8 meV in the second, and that gain is counted. One that runs out of steps may have up to 50 meV left. The size correction (after Kumagai and Oba) uses a static permittivity of 8.3 to 13.5 by axis.", "Where Nb has a partly filled d or f shell, its levels are less sure, since r²SCAN misplaces such a shell.", "The remaining notes are on the crystal's structure and ground state.", "The gap in r²SCAN+rVV10 is typically 20 to 30% too narrow, by our tests."], "caution": "Some of these results are doubtful; see the notes after them.", "structure": {"cell": {"a": 5.054, "b": 6.196, "c": 8.338, "alpha": 88.43, "beta": 88.81, "gamma": 89.26}, "sites": [["Sn", "1a", 0, 0, 0], ["I", "2i", 0.0142, 0.2946, 0.6544], ["I", "2i", 0.4969, 0.2293, 0.2598], ["O", "2i", 0.1435, 0.2515, 0.8605], ["O", "2i", 0.1585, 0.563, 0.6209], ["O", "2i", 0.2143, 0.0563, 0.2], ["O", "2i", 0.2672, 0.1377, 0.5533], ["O", "2i", 0.3057, 0.7996, 0.9261], ["O", "2i", 0.3479, 0.4818, 0.2094]], "relaxed_in": "r²SCAN+rVV10", "starting_structure": "a measured one from the Crystallography Open Database"}, "values": {"host_band_gap_eV": 4.21, "stable_charges": [1, -1, -3], "transition_levels": [{"charges": "+1/-1", "above_valence_band_eV": 2.88, "below_conduction_band_eV": 1.33}, {"charges": "-1/-3", "above_valence_band_eV": 3.1, "below_conduction_band_eV": 1.11}], "formation_energy_with_fermi_level_at_valence_band_top_eV": {"+1": -1.36, "0": 1.78, "-1": 4.39, "-2": 7.82, "-3": 10.59}, "formation_energy_with_fermi_level_in_mid_gap_eV": 0.74, "growth_for_these_energies": {"chemical_potentials_from_elements_at_0_K_eV": {"Nb": -10.26, "Sn": -5.86}, "in_equilibrium_with": ["solid I₂O₅ from the Materials Project", "solid SnO₂ from the Materials Project", "solid Nb₂O₅ from the Materials Project"]}, "capture_of_a_carrier": {"charge_before": -1, "captures": "hole", "zero_phonon_line_eV": 2.61, "relaxation_energy_eV": 1.35, "mean_phonon_energy_meV": null, "huang_rhys_factor": null, "classical_barrier_to_nonradiative_capture_eV": null, "emission_peak_if_radiative_eV": 1.26, "emission_width_at_300_K_eV": 0.66}}, "ground_state": {"method": "r²SCAN+rVV10", "program": "our DFT code", "energy_above_hull_meV_per_atom": 4, "magnetic_order": "none"}, "notes_on_the_results": {"notes": ["Aligned by the mean electrostatic potential, HSE06's valence-band top lies 0.60 eV below r²SCAN+rVV10's, and its conduction-band bottom 0.29 eV above r²SCAN+rVV10's, whose gap is 3.32 eV with the supercell's settings. These values leave out spin–orbit coupling, which narrows the ground state's gap by 0.04 eV. Unless it is said below, a deep level stays put while those edges move, so its depth changes by that edge's shift.", "The formation energies and levels are from single points in our DFT code with r²SCAN+rVV10, at the same k-point, on the structures that VASP relaxed: the perfect cell's and the defect's at charges of +1, 0, −1, −2 and −3. The elements' energies are our DFT code's too, as the chemical potentials are. The structures, the spins, the orbitals that decide which states count and the relaxation that follows a capture are VASP's. So are r²SCAN's own gap and band edges above, and the energy by which the perfect crystal traps a carrier, which therefore compares only roughly with the energies here.", "The level (+1/−1) takes more than one electron at once (negative U), and there the charge 0 lies 0.27 eV higher. The level (−1/−3) takes more than one electron at once (negative U), and there the charge −2 lies 0.33 eV higher.", "At a charge of +1, it has 6 O at 1.98 to 2.02 Å, where Sn had 6 O at 2.05 Å. At a charge of −1, it has 6 O at 1.90 to 2.08 Å, where Sn had 6 O at 2.05 Å, and lies 0.4 Å off the site, and one O atom has moved 1.9 Å off its site. At a charge of −3, it has 6 O at 1.76 to 2.22 Å, where Sn had 6 O at 2.05 Å, and lies 0.3 Å off the site, and 2 O atoms have moved 1.9 to 2.2 Å off their sites.", "By these energies the crystal can't form from I₂ and O₂ at 1000 K and 1 bar (−1.06 eV for I and −1.10 eV for O), so, of the growths that its competing phases allow, the one that needs the least of those gases is taken, whether or not it is the best. These energies put the crystal 4 meV per atom above its competing phases of other formulas, which is within the functional's error, so it is taken as level with them, which narrows the chemical potentials' range or fixes them.", "At a charge of −1 the defect can capture a hole from the valence-band top, which frees 2.61 eV. The atoms then rearrange, by 13.8 amu^½ Å in mass-weighted distance, and give 1.35 eV to phonons, so the emission peaks at 1.26 eV. Of that relaxation, 0.20 eV is the correction for the cell's size, mostly for the ions' polarisation beyond it. The motion and its forces are only those within the cell. An atom moves by 1.5 Å or more, so that distance is too long if a like site lies nearer. By the forces that set off that motion, the phonons' mean energy is 33 meV, and so the Huang–Rhys factor is 40. That makes the band 0.50 eV wide at half its height in the cold, and 0.66 eV at 300 K. The two states' parabolas cross 0.30 eV up, which is the classical barrier to capture without light. Any error in HSE06's gap passes into these energies. This capture is at the level (0/−1), 2.61 eV above the valence-band top and 1.60 eV below the conduction-band bottom. That isn't among the levels above, since the state at a charge of 0 misses being stable by 0.27 eV where it comes nearest. In that state, with one unpaired electron and 78% of the atoms' spin on one Nb, it has 6 O at 2.03 to 2.07 Å, where Sn had 6 O at 2.05 Å. One pair of parabolas doesn't describe so long a move, so the phonons' energy, the Huang–Rhys factor and the barrier can't be trusted. This isn't the light of a transition within Nb's own d or f shells, which wasn't calculated. The hole is taken from its band's edge, though by this method it first traps itself in this crystal, by 0.45 eV, which would lower the zero-phonon line by as much. In our tests in GaN, this method's emission peaks were 0.15 to 0.9 eV too low.", "With the Fermi level less than 1.36 eV above the valence-band top, or less than 0.68 eV below the conduction-band bottom, its energy is below zero, so it would form until it had pushed the Fermi level back.", "By this method, the last two electrons at a charge of −3 leave the spin as it was, and this Nb's bonds about as long. So they may be a pair that the perfect crystal would trap too, which wasn't calculated, and that charge may not be the defect's own. Each charge's spin was chosen at a k-point that splits degenerate levels, and in PBEsol unless another came close there, so a higher one may be the true one. Only the nearest neighbours are listed, so longer bonds may be left out. HSE06 often makes so wide a gap too narrow, by a few tenths of an eV or, in the widest, by over 2 eV, so levels may lie further from one edge or both than is given, and one just inside the true gap may be missed. The edges' error also passes into the formation energies of charged states, and of those with a shallow or localised carrier."]}, "run_times": {"this_property": ["Our DFT code, r²SCAN single point (17 atoms, 36 k-points): 15 s on 4 vCPUs (AMD EPYC).", "Our DFT code, r²SCAN single point (17 atoms, 144 k-points): 12 s on 16 vCPUs (AMD EPYC).", "Our DFT code, r²SCAN single point with band energies, 3 runs (17 atoms, 36 k-points): from 8 s (bands at 30 k-points) to 17 s (bands at 131 k-points) on 16 vCPUs (AMD EPYC), summing to 35 s.", "Our DFT code, HSE06 single point with band energies (17 atoms, 24 k-points, bands at 5 k-points): 77 s on 16 vCPUs (AMD EPYC).", "Our DFT code, r²SCAN single point with band energies (17 atoms, 72 k-points, bands at 4 k-points): 8 s on 16 vCPUs (AMD EPYC).", "Our DFT code, r²SCAN DFPT Γ-point phonons, permittivity and Born charges with their ground state (17 atoms, 36 k-points, further k-points of its own for the field's response): 36 s on 16 vCPUs (AMD EPYC).", "pydefect, finite-size charge corrections, 26 runs: 2 to 4 s each on 4 vCPUs, summing to 58 s.", "Our DFT code, r²SCAN+rVV10 single point, 6 runs (68 atoms, 1 k-point): from 29 s (charged cell) to 67 s on 4 vCPUs (Intel Xeon), summing to 5.0 min.", "Our DFT code, r²SCAN+rVV10 single point with band energies (17 atoms, 72 k-points, bands at 4 k-points): 79 s on 4 vCPUs (Intel Xeon).", "Its runs, timed or not, include those on the perfect crystal, and any on an element, but not those behind its hull of competing phases."]}}